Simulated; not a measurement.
{"formula": "LiBaMnO3", "space_group": "Cmcm", "property": "magnetocrystalline anisotropy and orbital moments", "method": {"name": "r²SCAN with spin–orbit coupling, in the projected form, by second variation", "program": "dft", "known_error": "Our tests hardly cover such a crystal, and so don't give its error. r²SCAN has no unique form for spins that can tilt. On 60 random magnets with small cells, in the DFT code but with older PAW data and coarser k-meshes, the spin–orbit part in its multicollinear form, which we trust less, differed from the projected form's by a median of 21%, and had the other sign for 6. In the projected form, second variation came within 10% of self-consistent runs for 56 of the 58 of those that had both."}, "notes": ["These values belong to the calculated collinear order, which may well not be the real one, and another order would have others.", "None of the insulators with first-row d³ or high-spin d⁵ ions that we set against measurement had a measured anisotropy over 0.3 meV per magnetic atom. Where the calculated one was larger, PBE and r²SCAN have differed by as much as a factor of two or three.", "The anisotropy is for 0 K, and includes the dipolar energy. We haven't tested the orbital moments against measurements.", "An element's sites are numbered as they come in the structure.", "The remaining notes are on the crystal's structure and ground state.", "In our tests on oxides, the gap in r²SCAN with a U missed measured ones by 0.5 eV on average, and was about as often too wide as too narrow.", "r²SCAN+U can choose the wrong magnetic order, or give one to a crystal that really has none."], "caution": "Some of these results are doubtful; see the notes after them.", "values": {"anisotropy_constant_MJ_per_m3": 1.08, "anisotropy_energy_meV_per_magnetic_atom": 0.52, "easy_axis": "b", "hard_axis": "c", "direction_is_clear_of_the_known_error": null, "orbital_moments_μB": {"spins along b": {"Mn": -0.02}, "spins along a": {"Mn": -0.001}}}, "structure": {"cell": {"a": 5.469, "b": 10.305, "c": 5.435}, "sites": [["Li", "4c", 0, 0.0742, 0.25], ["Ba", "4c", 0, 0.7786, 0.25], ["Mn", "4c", 0, 0.4625, 0.25], ["O", "4c", 0, 0.262, 0.25], ["O", "8e", 0.2596, 0, 0]], "relaxed_in": "r²SCAN+U (U = 1.7 eV on Mn)", "starting_structure": "a calculated one from the Alexandria database"}, "ground_state": {"method": "r²SCAN+U", "program": "dft", "energy_above_hull_meV_per_atom": 18, "magnetic_order": "antiferromagnetic"}, "notes_on_the_results": {"notes": ["In the calculated order, spins are opposed in all of the Mn–Mn pairs at 2.83 Å. The real crystal's pattern can be another.", "These values may be far off, even in sign, since it is an insulator whose Mn has 4 of one spin's d orbitals, and none of the other's, over 80% full.", "Spin–orbit coupling is added to the collinear state by second variation. In r²SCAN the spin moments within atomic spheres are Mn ±3.13, O1 ±0.13 μB. This calculation leaves out the U, so its moments and gap differ from the ground state's. Without spin–orbit coupling, and on a rough k-mesh, the gap is about 1.5 eV.", "The easiest direction comes out as b. Spins along a cost 0.52 meV per magnetic atom more, and along c, the hardest, 0.59. The barrier between the first two is K = 1.08 MJ/m³.", "In meV per magnetic atom, the energy along a less that along b is made of +0.52 from spin–orbit coupling in second variation and +0.00 from the dipolar fields between the atoms (without a sample's shape). Half the change in each element's spin–orbit energy is Li +0.00, Ba +0.01, Mn +0.54, O −0.03. That splits what two elements cause together equally between them, and would add up to the first part if second order were exact.", "Orbital moments are means over a site's atoms, projected on orthogonalised (Löwdin) atomic orbitals, in second variation, and positive where parallel to the atom's spin.", "The dipolar part is summed over the spin density of the run without spin–orbit coupling. It leaves out each atom's field on itself, taking an atom to be all the points that lie nearest to it. With touching spheres as the atoms, it would be +0.02 meV per magnetic atom, in place of +0.00.", "In its projected form, r²SCAN sees the spin density only along the direction that is being tested, so a tilt of the spins away from that direction has no exchange field.", "The finest k-mesh has 720 points, with a smearing of 0.05 eV. The directions are compared by their free energies at that smearing. The PAW data and the cutoff, of 594 eV, are the defaults of the DFT code."]}, "run_times": {"this_property": ["r²SCAN single point (12 atoms, 90 k-points, spin-polarised): 33 s on 4 vCPUs (Intel Xeon).", "NumPy and SciPy, dipolar sum over the spin density: 12 s on 4 vCPUs (Intel Xeon).", "r²SCAN single point with force-theorem magnetic anisotropy, continued from the converged state (12 atoms, 90 k-points, 720-point k-mesh for the non-self-consistent bands, spin-polarised): 5.1 min on 4 vCPUs (Intel Xeon).", "Together these used 23 vCPU-minutes."]}}